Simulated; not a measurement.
{"step": "AlCpCl* → AlCl* + (Cp)*", "abbreviations": {"Cp": "cyclopentadienyl, C5H5"}, "face": "RhAl(110)", "about": "Part of a network of reactions for the thermal atomic layer deposition of RhAl on itself. The slab was cut from the crystal at rev-vdW-DF2's lattice (a = 2.990 Å), and is 6.4 Å thick, with its lowest 50% of atoms held and Al and Rh outermost. In rev-vdW-DF2 it had the lowest surface energy of 8 endings of 5 low-index faces that aren't polar, each in its smallest cell, at chemical potentials midway between those of the film's equilibria with its two neighbouring solids. In rev-vdW-DF2's tests of this slab with Cl, CO and an adatom, a finer k-mesh than the energies' moved an energy of adsorption by up to 0.04 eV (2.3%), a wider cell (where the site was the same) by 0.009 eV (0.5%), and more held layers by 0.06 eV (3.7%), where the percentages are of those energies' mean size.", "method": "Plane-wave PAW DFT in our DFT code. rev-vdW-DF2 made the structures and vibrations, from starts that learned potentials proposed, and r²SCAN+rVV10, optB88-vdW and RPBE are single points on those structures. optB88-vdW is close kin to rev-vdW-DF2, so their agreement shows little, and RPBE has no dispersion, so it binds large fragments too weakly. A star marks what is adsorbed. Each fragment is alone in its cell on a clean face, where a film that grows is crowded and rough. Energies are electronic, with no zero-point energy unless they say so. The slab is Al32Rh32, with its lowest 32 atoms held, in a cell of 1.01 nm² by 22.5 Å, with a dipole correction. Its k-mesh is 2×2 shifted for structures and 3×3 for energies, which are extrapolated from a Gaussian smearing of 0.2 eV. Each energy had a search for lower electronic states. rev-vdW-DF2's also tested for a magnet, and the other methods have spin only where it found one. Wavenumbers are with the slab held still, so by the reduced mass the stretch of a bond to one of its atoms is too low, by up to about half where that atom is much the lighter. Reactants and products are each at their lowest found, and apart, from runs that aren't among those timed here. Atoms count as bonded within 1.22 times the sum of their covalent radii plus 0.1 Å, and hollows of different stacking aren't told apart.", "search": "The learned potential PET-MAD began 32 scans, and refined the lowest, which it also tried at 24 other places. Another learned potential climbed from 32 copies of the lowest tops. DFT tried 3 of the lowest paths, and a lower one may exist. Moves between sites and conformers are taken to be faster than the step. One calculator jumped between all these structures, which is the likely cause of any warning on its trajectory's energy.", "known_errors": ["Against 15 barriers of small molecules on Ru, Rh, Ir and NiAl, derived from measurements (three are those of functionals that match molecular beams, one of them RPBE), the mean absolute error was 0.41 eV (46% of the mean size) in rev-vdW-DF2, 0.50 (55%) in r²SCAN+rVV10, 0.35 (39%) in optB88-vdW and 0.16 (18%) in RPBE. On average rev-vdW-DF2 put the 7 from the gas 0.56 eV (77%) too low, the 5 splittings on the surface 0.29 eV (31%) too low and the 3 recombinations 0.28 eV (22%) too high. In rev-vdW-DF2, 29 differences between them of over 0.2 eV (0.87 on average) were 58% off, and 86% had the right sign. So rev-vdW-DF2 missed our pass mark (0.2 eV and 25%, with differences under 50% off and 85% right in sign). RPBE met it. Trends between faces are barely tested. No measured case had a halogen, a precursor or a large ligand, or was on Mo or a silicide.", "In all 26 whole reactions that were checked against tabulated enthalpies (of metal halides, carbonyls and RuO₄), all four methods put the way from the gaseous precursor to the film too far uphill, by a mean 1.6 to 1.9 eV a molecule (47% to 57% of the mean size). Their spread doesn't show this error, and how it's shared among the steps is unknown.", "A random 162 steps were searched again on PET-MAD alone, about three times as hard and from another seed. In rev-vdW-DF2 its top was over 0.1 eV lower (about 14% of a typical barrier) in 24, and that much higher in 11. Only 10 of the lower ones were converged saddles that lead to the products, and those were at most 0.5 eV lower.", "As a test of the program alone, VASP made r²SCAN+rVV10 single points on the same structures for 1099 steps of smaller fragments without spin. Its barriers differed from our DFT code's by a mean 0.004 eV (0.6% of their mean size), and by at most 0.03."], "outcome": "The top is a saddle that was converged on DFT's forces, with a negative curvature along its mode. DFT relaxations from its two sides gave the structures before and after it. Those could stop at 0.05 eV/Å, so either may be a shelf and no true minimum.", "top_above_the_reactants_eV": {"rev-vdW-DF2": 0.29, "r²SCAN+rVV10": 0.36, "optB88-vdW": 0.23, "RPBE": 0.2, "range": "0.16 eV, 59% of their mean size (0.13 eV without RPBE)"}, "reaction_energy_eV": {"rev-vdW-DF2": 0.06, "r²SCAN+rVV10": 0.16, "optB88-vdW": 0.0, "RPBE": -0.11, "range": "0.27 eV, of values near zero (0.16 eV without RPBE)", "signs": "differ, but only by RPBE's"}, "rates": {"about": "By transition-state theory, at kT/h over the highest in free energy of the top and the two sides, with no tunnelling, diffusion or count of equivalent paths. Where two fragments meet, a constant is per site, and is to be multiplied by both coverages. The adsorbate's atoms vibrate harmonically on a rigid slab, with imaginary modes and those under 50 cm⁻¹ raised to that, which understates the entropy of what is loosely bound.", "°C": [200, 300, 400], "forward": {"rev-vdW-DF2_zero_point_change_to_the_top_eV": -0.02, "rev-vdW-DF2_prefactor_over_the_top_at_300_°C_per_s": "2.1e+13", "log10_rate_constant_per_s": {"rev-vdW-DF2": [10.4, 11.0, 11.3], "r²SCAN+rVV10": [9.6, 10.3, 10.8], "optB88-vdW": [11.0, 11.4, 11.7], "RPBE": [11.3, 11.7, 12.0], "range": [1.7, 1.4, 1.2], "range_without_RPBE": [1.4, 1.1, 0.9]}}, "backward": {"rev-vdW-DF2_zero_point_change_to_the_top_eV": -0.02, "rev-vdW-DF2_prefactor_over_the_top_at_300_°C_per_s": "1.6e+12", "log10_rate_constant_per_s": {"rev-vdW-DF2": [10.0, 10.4, 10.7], "r²SCAN+rVV10": [10.2, 10.5, 10.8], "optB88-vdW": [9.8, 10.3, 10.6], "RPBE": [9.1, 9.6, 10.0], "range": [1.1, 0.9, 0.8], "range_without_RPBE": [0.4, 0.2, 0.2]}}}, "in_rev-vdW-DF2": {"apart": {"AlCpCl*": "Al to 2 Al and 2 Rh; C to 1 Rh (×4); C to 1 Al", "AlCl*": "Al to 2 Al and 2 Rh", "(Cp)*": "C to 1 Rh (×3)"}, "along_the_path": {"before": {"eV_against_the_top_on_the_structures_mesh": -0.24, "parting_Al1–C8_Å": 2.23, "bonded": "Al to 2 Al and 2 Rh; C to 1 Rh (×4); C to 1 Al"}, "top": {"eV_against_the_top_on_the_structures_mesh": 0.0, "parting_Al1–C8_Å": 2.75, "bonded": "Al to 2 Al and 2 Rh; C to 1 Rh (×3); C to 1 Al"}, "after": {"eV_against_the_top_on_the_structures_mesh": -0.14, "parting_Al1–C8_Å": 3.17, "bonded": "Al to 2 Al and 2 Rh; C to 1 Rh (×2); C to 1 Al and 1 Rh"}}, "at_the_top": {"bonds_to_the_slab_Å": {"Al1–Rh(s)": [2.43, 2.44], "Al1–Al(s)": [2.77, 2.87], "C2–Rh(s)": [2.29], "C4–Rh(s)": [2.33], "C6–Rh(s)": [2.35], "C8–Al(s)": [2.55]}, "own_bonds_Å": {"C2–C4": 1.47, "C4–C6": 1.44, "C6–C8": 1.47, "C2–C10": 1.43, "C8–C10": 1.42, "Al1–Cl12": 2.13}, "bader_charge_e": 0.43, "bader_charges_e": {"Al1": 1.76, "C2": -0.12, "C4": -0.17, "C6": -0.11, "C8": -0.31, "C10": -0.07, "Cl12": -0.81}, "work_function_eV": {"clean": 5.05, "with_it": 4.78}, "d_band_centre_of_the_bonded_atoms_when_clean_eV": -1.61, "largest_move_of_a_slab_atom_Å": 0.15, "wavenumbers_cm-1": "137i 50 65 100 114 136 145 178 205 262 264 530 564 570 691 745 774 778 808 869 881 950 965 1019 1031 1043 1222 1284 1292 1360 1379 3057 3062 3093 3111 3113", "structure_Å": "Al1 0.00 0.00 1.79; C2 3.27 -3.43 2.10; H3 3.49 -4.44 2.43; C4 4.32 -2.39 2.01; H5 5.35 -2.60 2.30; C6 3.69 -1.12 2.22; H7 4.23 -0.24 2.58; C8 2.28 -1.36 2.52; H9 1.73 -0.71 3.20; C10 2.06 -2.76 2.45; H11 1.14 -3.26 2.74; Cl12 -0.56 0.33 3.82; Al(s) -1.79 1.24 -0.08; Al(s) 1.73 -1.24 0.03; Rh(s) -0.86 -1.21 -0.14; Rh(s) 0.84 1.20 -0.15; Rh(s) 2.60 -3.68 -0.08; Rh(s) 4.31 -1.29 -0.04"}}, "doubts": ["Some of these results are doubtful; see the notes after them."], "notes_on_the_results": {"doubts": ["AlCpCl* has a ring that lies on the slab, and holds its Al by only one carbon, so it's well on the way to splitting."]}, "run_times": ["a search for a fragment's poses with the learned potential PET-MAD (76 atoms): 474 s on 16 vCPUs (AMD EPYC).", "a search for a step's saddles with the learned potential PET-MAD (76 atoms): 561 s on 16 vCPUs (Intel Xeon).", "rev-vdW-DF2 search for a saddle and its ends in our DFT code, with the learned potential PET-MAD choosing the steps, 2 runs (76 atoms): 367 to 623 s each on 16 vCPUs (AMD EPYC).", "rev-vdW-DF2 relaxation of a slab in our DFT code (64 atoms): 21 s on 16 vCPUs (AMD EPYC).", "rev-vdW-DF2 single point on a slab in our DFT code, with a search for lower electronic states, 3 runs (64 to 76 atoms): 12 to 227 s each on 16 vCPUs (AMD EPYC).", "r²SCAN+rVV10 single point on a slab in our DFT code, with a search for lower electronic states, 2 runs (64 to 76 atoms): 55 to 93 s each on 16 vCPUs (AMD EPYC).", "optB88-vdW single point on a slab in our DFT code, with a search for lower electronic states, 2 runs (64 to 76 atoms): 19 to 31 s each on 16 vCPUs (AMD EPYC).", "RPBE single point on a slab in our DFT code, with a search for lower electronic states, 2 runs (64 to 76 atoms): 16 to 29 s each on 16 vCPUs (AMD EPYC).", "searches for saddles and their ends with a learned potential, and not DFT (76 atoms): 31 s on one shared H100.", "rev-vdW-DF2 force constants of an adsorbate by finite differences in our DFT code, 2 runs (76 atoms): 271 to 285 s each on 16 vCPUs (AMD EPYC)."]}